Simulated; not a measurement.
{"formula": "KTl2CeOF5", "space_group": "I4mm", "property": "relaxed structure and formation energy", "method": {"name": "r²SCAN", "program": "our DFT code", "known_error": "On oxides and halides in our tests, it missed measured formation enthalpies by 0.07 eV per atom and volumes by 1% on average. Its competing phases and elements may have used any of our builds. Put on one zero, their energies agreed within 0.13 meV per atom in nine of ten, but about one magnetic run in fifty ended in another state."}, "notes": ["A learned potential took the relaxation's first steps, and DFT finished it. No distortion of lower symmetry was looked for, except any that an order of spins or orbitals brings, so the crystal may be unstable against one.", "The values with spin–orbit coupling rest on a further run, with no atom moved. All the others leave it out. In our tests on six compounds, our DFT code and VASP differed by 0.01 eV per atom on average in the coupling's effect on the formation energy.", "The hull is built from a list of measured and predicted phases of these elements, in the same method. Most of those were relaxed by a learned potential and then loosely by DFT, which in a few left the potential's cell as it was.", "Without spin–orbit coupling, which lowers free atoms of Tl, Pb, Bi and Po, the cohesive energy is too high.", "A label such as F1 counts that element's sites, in the structure's order.", "Our list of phases has no other structure of this formula, so none was compared.", "The gap of a halide in r²SCAN is typically 25 to 35% too narrow, by our tests.", "With spin–orbit coupling a gap in r²SCAN is usually too narrow, so it needn't be nearer the real one than the gap without."], "values": {"formation_energy_eV_per_atom": -2.837, "energy_above_hull_meV_per_atom": 116, "cohesive_energy_eV_per_atom": 4.46, "band_gap_eV": 2.66, "gap_is_direct": true, "least_direct_gap_eV": 2.66, "density_g_per_cm3": 5.54, "volume_Å3_per_atom": 20.95, "magnetic_order": "none", "formation_energy_with_spin_orbit_eV_per_atom": -2.799, "band_gap_with_spin_orbit_eV": 2.54, "least_direct_gap_with_spin_orbit_eV": 2.54, "dimensions_of_bonding": 3, "is_polar": true, "nearest_neighbours_Å": {"Ce–O": 1.92, "Ce–F": 2.26, "K–F": 2.51, "Tl–F": 2.84}, "neighbours": {"K": "5 F (4 at 2.51 and 1 at 2.53 Å) and 1 O at 2.74 Å [KF₅O octahedron, angles 81 to 99°]", "Tl": "6 F (4 at 2.84 and 2 at 3.34 Å) [4 more F at 3.93 Å]", "Ce": "1 O at 1.92 Å and 5 F (1 at 2.26 and 4 at 2.27 Å) [CeOF₅ octahedron, uneven bonds, angles 79 to 101°]", "O": "1 Ce at 1.92 Å and 1 K at 2.74 Å", "F1": "1 Ce at 2.26 Å, 1 K at 2.53 Å and 4 Tl at 3.34 Å", "F2": "1 Ce at 2.27 Å, 1 K at 2.51 Å and 2 Tl at 2.84 Å"}, "shortest_distances_of_other_pairs_Å": {"Tl–O": 3.42, "K–Tl": 3.87, "Tl–Ce": 3.9}, "lowest_mixture_of_other_formulas": [{"formula": "K2CeF6", "space_group": "P-62m", "share_of_atoms": 0.45, "formation_energy_eV_per_atom": -3.648, "structure_is_from": "the Materials Project"}, {"formula": "TlF", "space_group": "Pbcm", "share_of_atoms": 0.4, "formation_energy_eV_per_atom": -1.882, "structure_is_from": "the Materials Project"}, {"formula": "CeO2", "space_group": "Fm-3m", "share_of_atoms": 0.15, "formation_energy_eV_per_atom": -3.718, "structure_is_from": "the Materials Project"}], "energy_above_that_mixture_meV_per_atom": 116}, "structure": {"cell": {"a": 6.661, "c": 9.446}, "sites": [["K", "2a", 0, 0, 0], ["Tl", "4b", 0, 0.5, 0.2081], ["Ce", "2a", 0, 0, 0.4932], ["O", "2a", 0, 0, 0.2903], ["F", "2a", 0, 0, 0.7321], ["F", "8c", 0.2364, 0.2364, 0.5408]], "relaxed_in": "r²SCAN", "before_relaxation": {"source": "a calculated one from the Alexandria database", "space_group": "I4mm", "cell": {"a": 6.789, "c": 9.591}, "sites": [["K", "2a", 0, 0, 0], ["Tl", "4b", 0, 0.5, 0.2034], ["Ce", "2a", 0, 0, 0.494], ["O", "2a", 0, 0, 0.2924], ["F", "2a", 0, 0, 0.7306], ["F", "8c", 0.2348, 0.2348, 0.5355]]}}, "notes_on_the_results": {"notes": ["Through its 6 F, Tl shares faces with 2 Ce, edges with 4 Tl, and corners with 2 Tl (Tl–F–Tl 172°). Through its 1 O and 5 F, Ce shares faces with 4 Tl. That count leaves out K.", "The formation energy is relative to bcc K, hcp Tl, fcc Ce, O₂ molecules and F₂ molecules.", "No moments survive from a start with parallel spins.", "The band gap is direct, at the zone-boundary point k = (0, 0, 1). The conduction bands are as low at the zone-boundary point k = (0.5, 0, 0.5), to within 0.01 eV. Here k is in the reciprocal axes of the conventional cell."]}, "run_times": {"relaxation_and_ground_state": ["The learned potential PET-MAD, first guess at the structure, which DFT may not use (10 atoms): 16 s on 4 vCPUs (AMD EPYC).", "Our DFT code, r²SCAN single point, 3 runs (10 atoms): from 8 s (3×3×3 k-mesh) to 27 s (75 k-points, spin-polarised) on 4 vCPUs (Intel Xeon), summing to 52 s.", "Our DFT code, r²SCAN relaxation (10 atoms, 75 k-points, 6 steps): 33 s on 4 vCPUs (Intel Xeon).", "Our DFT code, r²SCAN single point with band energies, 2 runs (10 atoms, 75 k-points): 19 s (bands at 41 k-points) and 23 s (bands at 50 k-points) on 4 vCPUs (Intel Xeon).", "Our DFT code, r²SCAN+SOC single point with band energies (10 atoms, 3×3×3 k-mesh, bands at 9 k-points): 18 s on 4 vCPUs (Intel Xeon).", "Our DFT code, r²SCAN+SOC single point with band energies (10 atoms, 3×3×3 k-mesh, with a search for the band edges over many further k-points): 10 s on 16 vCPUs (Intel Xeon).", "Together these used 13 vCPU-minutes."]}}